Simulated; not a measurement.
{"film": "amorphous In–Ga–Zn oxide (In:Ga:Zn = 3:1:1)", "defect": "one added H", "method": "Plane-wave PAW DFT in VASP 6.6.1, with the potentials In_d, Ga_d_GW, Zn, O and H, at 450 eV, in a periodic amorphous cell of about 72 metal atoms, made self-consistent at the one k-point (¼, ¼, ¼). Each run begins with a rough one in PBEsol, which in a charged cell gives a BRMIX warning, as it starts from neutral atoms. Every run is a single point at a structure that r²SCAN relaxed in our DFT code, in a cell that a learned potential had quenched. A defect's structure is a minimum from a search about one site. It needn't be the lowest there, nor its charge the stable one. The cell has one defect for about 100 O, and a uniform background cancels any charge. Its O are matched to the perfect film's by the least movement, which also names any vacant site, and a distance from the defect is from the nearest of that site and its H. r²SCAN and LAK are meta-GGAs, and HSE06 is a screened hybrid. A shift is a core electron's binding energy, as XPS sees it, less its element's mean in the perfect cell. An initial-state shift has no hole, and is that of the depth of r²SCAN's 1s level, for the metals too. A shift with the hole comes from the cost in total energy of taking an electron from one atom's O 1s, In 3d, Ga 2p or Zn 2p shell and out of the cell, while the valence electrons relax, without spin, and the atoms and the other core electrons are held. That cost less the 1s level's depth is set against its mean over eight O, or two atoms of that metal, drawn at random from the perfect cell, and the difference is added to the initial-state shift. A defect's cell is aligned with the perfect one on the levels of the half of the atoms that lie furthest from the defect. The atoms described are any hydroxyl's O, the nearest metal to any H on metal and, where electrons are trapped, the nearby metal or pair of metals whose spheres gain most s electrons in r²SCAN. Beside an H, those must also match the metals that hold the electrons in our DFT code. If that leaves no O or no metal, the most changed one is added, which is that within 4 Å whose 1s level the defect moves most, up or down. In, Ga and Zn count as bonded to O within 2.65, 2.35 and 2.5 Å, and to H within 2.45, 2.2 and 2.25, and H to O within 1.3.", "film's_making": "The film is modelled by 8 cubic, periodic and stoichiometric cells of 168 atoms, with no surface and no hydrogen of their own. A learned potential cooled each from a melt, at 10 K/ps from 1,900 to 700 K, at no pressure. r²SCAN relaxed the cells to zero pressure, though a cube keeps a shear stress of about 1 GPa, and aged them: it put a vacancy (neutral, and +2) or a proton at each O, or a hydride beside each metal atom, relaxed, undid that and relaxed again, and kept any form that was over 0.04 eV lower with no O–O or metal–metal bond. A wider search can still find lower ones. A sputtered or ALD film isn't made so, and its structure may differ.", "known_errors": "An initial-state shift can have the wrong sign beside a defect: in our first 450 or so defects, r²SCAN's hole added 0.4 to 1.0 eV at a hydroxyl, and took 0.3 to 1.0 eV from a metal with trapped electrons, 0.2 ± 0.1 from a hydride's metal and 0.1 ± 0.2 from an O beside a vacancy. Beside a charged defect that was alone, with no free carriers, the shifts would be roughly 0.2 eV higher for each positive charge and lower for each negative one, which can be 100% of them, and that isn't added. The few drawn atoms leave the zero of the shifts with a hole unsure by about 0.04 eV, or 8% of a shift of 0.5 eV. In five defects' cells, a cutoff of 600 eV or four k-points moved r²SCAN's shifts by at most 0.01 eV, or 2% of their mean size. Between gases, such shifts were within about 5% of those of PySCF with all electrons, though each metal had only two or three gases. No larger cell was tried, and no second code has repeated a film.", "lab_check": "Against hydroxyls' measured O 1s shifts in eight crystalline hydroxides and oxyhydroxides, r²SCAN's were 14% (0.16 eV) off on average, mostly too small, which passes our bar of 25%. LAK's and HSE06's were 12% off. In amorphous InGaZnO₄, ZnGa₂O₄ and ZnAl₂O₄, seven separations of O 1s from a metal's line, less the same in that metal's own oxide, were 92% (0.23 eV) off in r²SCAN, which misses that bar, though the sources themselves scatter by 0.1 to 0.3 eV. The shifts of metal–metal bonds in GaSe and InSe had the right sign and were 33% too small, but are too few for a test. No shift at a vacancy or a hydride was checked.", "series": "XPS shifts: added H atoms in amorphous In–Ga–Zn oxide (In:Ga:Zn = 3:1:1)", "cell": {"name": "cell 5, site 117", "atoms_with_no_defect": "In42 Ga14 Zn14 O98", "side_Å": 13.07, "film's_density_g/cm³": 6.27}, "charge": "+1", "hydrogen_is": "a hydroxyl", "atoms_within_4_Å_of_the_defect_or_described_below,_by_their_numbers_in_this_cell,_xyz_in_Å": "H 168: 0.00 0.00 0.00; O 70: -0.97 0.02 -0.04; O 155: 0.95 -1.81 0.51; Zn 60: -1.46 1.06 1.58; O 132: 1.92 0.19 -1.50; In 28: -1.65 0.23 -2.02; In 25: 1.30 -1.86 -1.54; In 41: -0.81 -2.10 1.66; O 76: -0.09 2.39 1.50; O 147: -0.75 -0.28 2.84; O 158: -0.57 -1.65 -2.60; In 36: 1.32 2.04 -2.37; O 141: 2.25 0.56 2.53; O 151: -0.20 3.12 -1.43; Ga 46: 1.10 -0.68 3.23; O 115: -1.66 -3.14 0.04; O 73: -0.47 1.29 -3.35; Ga 51: -0.24 3.72 0.27; O 117: -3.28 -0.94 -1.72; In 30: 1.80 2.68 2.22; O 167: -3.18 1.90 1.46", "atoms": [{"line": "O 1s of atom 70", "is": "a hydroxyl's O", "neighbours_(and_how_many_O_each_metal_has)": "Zn at 1.98 Å (4 O), In at 2.10 Å (5 O); H at 0.973 Å", "from_the_defect_Å": 0.97, "in_the_perfect_film": "Zn at 1.89 Å (4 O), In at 2.03 Å (5 O), In at 2.12 Å (5 O)", "moved_from_there_Å": 0.54, "initial-state_shift_in_r²SCAN_eV": 0.75, "of_which_the_change_from_the_perfect_film_eV": 1.45, "shift_with_the_hole_eV": {"r²SCAN": 1.57, "LAK": 1.7, "HSE06": 1.58}}, {"line": "In 3d of atom 41", "is": "the most changed metal within 4 Å", "neighbours": "O at 2.10, 2.11, 2.12, 2.17 and 2.27 Å; nearest metal Ga at 2.85 Å", "from_the_defect_Å": 2.8, "in_the_perfect_film": "O at 2.10, 2.10, 2.12, 2.16 and 2.17 Å; nearest metal Zn at 2.93 Å", "moved_from_there_Å": 0.47, "initial-state_shift_in_r²SCAN_eV": 0.28, "of_which_the_change_from_the_perfect_film_eV": 0.47, "shift_with_the_hole_eV": {"r²SCAN": 0.28, "LAK": 0.27, "HSE06": 0.3}}], "other_atoms_within_4_Å": {"columns": "the atom (and its neighbours), its distance from the defect in Å, its initial-state shift in r²SCAN, and the change in that from the perfect film, in eV", "rows": ["O 155 (In3) 2.11 -0.44 0.11", "Zn 60 (4 O) 2.40 -0.09 0.39", "O 132 (In2Ga) 2.44 -0.20 0.06", "In 28 (5 O) 2.62 0.22 0.25", "In 25 (5 O) 2.74 0.39 0.11", "O 76 (InGaZn) 2.82 -0.02 -0.01", "O 147 (In2GaZn) 2.95 0.61 0.23", "O 158 (In3Ga) 3.13 0.29 0.08", "In 36 (6 O) 3.40 -0.30 -0.01", "O 141 (In2Ga) 3.43 0.52 0.07", "O 151 (In2Ga) 3.44 -0.18 0.00", "Ga 46 (4 O) 3.48 0.52 0.26", "O 115 (In4) 3.55 0.21 0.13", "O 73 (In3Zn) 3.62 0.31 0.06", "Ga 51 (4 O) 3.73 -0.08 0.01", "O 117 (In3) 3.82 -0.10 0.21", "In 30 (5 O) 3.92 -0.01 -0.05", "O 167 (In3Zn) 3.98 0.33 0.17"]}, "initial-state_shifts_in_r²SCAN_of_the_cell's_97_O_other_than_a_hydroxyl's": {"mean_change_from_the_perfect_film_of_the_11_within_4_Å_eV": 0.1, "greatest_eV": {"here": 0.85, "at_the_same_sites_in_the_perfect_film": 0.72}, "number_over_+0.8_eV": {"here": 1, "at_the_same_sites_in_the_perfect_film": 0}}, "rough_addition_to_the_shifts_beside_the_defect_if_it_were_alone,_with_no_background_or_free_carriers,_as_a_point_charge_in_the_film's_calculated_static_permittivity_eV": 0.18, "mean_seconds_for_one_hole_on_16_vCPUs,_with_the_last_two_starting_from_r²SCAN's_orbitals": {"the start in PBEsol": 182, "r²SCAN": 301, "LAK": 441, "HSE06": 1890}, "run_times": ["r²SCAN ground state, with core levels and field gradients, in VASP, 2 runs (168 to 169 atoms): 658 to 1,169 s each on 16 vCPUs (AMD EPYC).", "single points with a core hole in r²SCAN, then LAK, then HSE06, in VASP, 2 runs (169 atoms): 2,707 to 2,923 s each on 16 vCPUs (Intel Xeon).", "LAK ground state, with core levels and field gradients, in VASP (169 atoms): 836 s on 16 vCPUs (AMD EPYC).", "HSE06 ground state, with core levels and field gradients, in VASP (169 atoms): 2,923 s on 16 vCPUs (AMD EPYC)."]}